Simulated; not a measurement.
{"material": "amorphous Hf₀.₅Y₀.₅O₁.₀₇N₀.₄₆ on 4H-SiC", "family": "amorphous insulators on GaN and silicon carbide", "design": {"channel": "4H-SiC", "host": "Hf", "guest": "Y", "share": 0.5, "nitrogen": 0.3}, "what": "one periodic stack of partly crystallised Hf₀.₅Y₀.₅O₁.₀₇N₀.₄₆ and 4H-SiC(0001), with two interfaces", "formula": "Hf19Y19C120H24N21O47Si120", "method": "Quenched from the melt with the learned potential PET-MAD, and partly relaxed in r²SCAN with the channel's inner planes held. The barriers use this stack's line-up, HSE06 edges for the channel, and dielectric-dependent PBE0 edges for the vibrating glass. The channel is two mirrored halves, whose backs are capped with hydrogen and face each other across a gap.", "check_against_measurements": {"summary": "Barriers for holes were compared with 18 photoemission values from three groups, mostly of simple oxides on GaN. A change of insulator within one group's values was 0.63 eV off, against 1.03 eV for predicting no change, but among the metal oxides alone it was hardly better than predicting no change. Barriers for electrons failed the same check (1.6 eV off, no better than no change), and oxynitrides, the interface's own dipole and the other properties are unchecked.", "properties": {"barrier for holes": {"bar": "missed, with an error in a change of 0.63 eV, where 0.5 was allowed and predicting no change gives 1.03", "least_change_taken_as_resolved": "0.65 eV"}}, "failed": {"barrier for electrons": "an error in a change of 1.63 eV, against a bar of 0.50 and 1.60 for predicting no change"}}, "known_limit": "Against 12 measured cases on GaN and SiC, ten of this method's conduction edges were within about 0.8 eV, as often high as low. MgO's was about 3 eV too low, and that of an oxide of Al and Ti 1.5 eV too high. So a change in the barrier for electrons between insulators was no better than predicting none.", "caveats": ["By our own rule, a cell is partly crystallised if its cations' strongest Bragg peak is over half a perfect crystal's. Glassy ones have 0.15 to 0.4 of it, and some lie between.", "The hybrid's gaps of these glasses can miss those of real films by about 2 eV either way. Silica's is 9.9 eV against a measured 8.9 (Afanas'ev and Stesmans, 2000), and MgO's barriers on GaN are 2.3 eV for holes and 0.1 for electrons, against a measured 1.2 and 2.8 (Supardan and colleagues, 2019)."], "against_photoemission": "This very pair wasn't compared. In the check's Al₂Hf₂O₇ on 4H-SiC, the insulator's conduction edge over the channel's valence edge is 0.24 eV below one group's measured value, and the barrier for holes is 1.01 eV above one group's measured value. In the check's HfO₂ on 4H-SiC, the insulator's conduction edge over the channel's valence edge is 0.23 eV above one group's measured value, and the barrier for holes is 0.57 eV above one group's measured value. Nitrogen moves the valence edge, and this design may miss by another amount.", "quench_ps": 13.8, "partly_crystallised": true, "strongest_bragg_peak_of_the_cations": 0.574, "barriers_ev": {"electrons": -0.481, "holes": 1.52}, "r2scan_gap_at_one_k_point_ev": 1.751, "largest_force_left_ev_angstrom": 0.092, "structure_from_learned_potential": {"lattice_angstrom": [[9.228, 5.328, 0.0], [-9.228, 5.328, 0.0], [0.0, 0.0, 44.443]], "sites_fractional": [["Si", 0.9975, 0.5046, 0.6166], ["Si", 0.1657, 0.8371, 0.6159], ["Si", 0.9987, 0.9972, 0.6157], ["Si", 0.1675, 0.335, 0.6168], ["Si", 0.3275, 0.6695, 0.6189], ["Si", 0.3395, 0.1705, 0.6148], ["Si", 0.5007, 0.5039, 0.6163], ["Si", 0.6632, 0.8331, 0.6151], ["Si", 0.5028, 0.005, 0.6195], ["Si", 0.6717, 0.3341, 0.6171], ["Si", 0.8326, 0.6683, 0.6164], ["Si", 0.837, 0.1636, 0.6204], ["C", 0.1648, 0.6685, 0.6027], ["C", 0.3358, 0.0018, 0.6023], ["C", 0.1673, 0.1672, 0.6027], ["C", 0.3322, 0.5034, 0.6031], ["C", 0.4964, 0.8345, 0.6035], ["C", 0.5056, 0.338, 0.6022], ["C", 0.6672, 0.6688, 0.6019], ["C", 0.8328, 0.9993, 0.6027], ["C", 0.6708, 0.1672, 0.6039], ["C", 0.8325, 0.5018, 0.6023], ["C", 0.9986, 0.8329, 0.6017], ["C", 0.9993, 0.3351, 0.6042], ["Si", 0.1667, 0.6668, 0.5602], ["Si", 0.3342, 0.0001, 0.5601], ["Si", 0.1666, 0.1668, 0.56], ["Si", 0.3329, 0.501, 0.5604], ["Si", 0.4987, 0.8336, 0.5606], ["Si", 0.5014, 0.3342, 0.5599], ["Si", 0.6668, 0.667, 0.5597], ["Si", 0.833, 0.0003, 0.5602], ["Si", 0.6675, 0.1664, 0.561], ["Si", 0.833, 0.5, 0.5599], ["Si", 0.9996, 0.8331, 0.5596], ["Si", 0.9993, 0.3335, 0.5609], ["C", 0.1667, 0.5, 0.5459], ["C", 0.3333, 0.8333, 0.5459], ["C", 0.1667, 1.0, 0.5459], ["C", 0.3333, 0.3333, 0.5459], ["C", 0.5, 0.6667, 0.5459], ["C", 0.5, 0.1667, 0.5459], ["C", 0.6667, 0.5, 0.5459], ["C", 0.8333, 0.8333, 0.5459], ["C", 0.6667, 1.0, 0.5459], ["C", 0.8333, 0.3333, 0.5459], ["C", 0.0, 0.6667, 0.5459], ["C", 0.0, 0.1667, 0.5459], ["Si", 0.1667, 0.5, 0.5033], ["Si", 0.3333, 0.8333, 0.5033], ["Si", 0.1667, 1.0, 0.5033], ["Si", 0.3333, 0.3333, 0.5033], ["Si", 0.5, 0.6667, 0.5033], ["Si", 0.5, 0.1667, 0.5033], ["Si", 0.6667, 0.5, 0.5033], ["Si", 0.8333, 0.8333, 0.5033], ["Si", 0.6667, 1.0, 0.5033], ["Si", 0.8333, 0.3333, 0.5033], ["Si", 0.0, 0.6667, 0.5033], ["Si", 0.0, 0.1667, 0.5033], ["C", 0.1667, 0.6667, 0.4891], ["C", 0.3333, 0.0, 0.4891], ["C", 0.1667, 0.1667, 0.4891], ["C", 0.3333, 0.5, 0.4891], ["C", 0.5, 0.8333, 0.4891], ["C", 0.5, 0.3333, 0.4891], ["C", 0.6667, 0.6667, 0.4891], ["C", 0.8333, 0.0, 0.4891], ["C", 0.6667, 0.1667, 0.4891], ["C", 0.8333, 0.5, 0.4891], ["C", 0.0, 0.8333, 0.4891], ["C", 0.0, 0.3333, 0.4891], ["Si", 0.1667, 0.6667, 0.4466], ["Si", 0.3333, 0.0, 0.4466], ["Si", 0.1667, 0.1667, 0.4466], ["Si", 0.3333, 0.5, 0.4466], ["Si", 0.5, 0.8333, 0.4466], ["Si", 0.5, 0.3333, 0.4466], ["Si", 0.6667, 0.6667, 0.4466], ["Si", 0.8333, 0.0, 0.4466], ["Si", 0.6667, 0.1667, 0.4466], ["Si", 0.8333, 0.5, 0.4466], ["Si", 0.0, 0.8333, 0.4466], ["Si", 0.0, 0.3333, 0.4466], ["C", 1.0, 0.5, 0.4326], ["C", 0.1667, 0.8333, 0.4326], ["C", 0.0, 0.0, 0.4326], ["C", 0.1667, 0.3333, 0.4326], ["C", 0.3333, 0.6667, 0.4326], ["C", 0.3333, 0.1667, 0.4326], ["C", 0.5, 0.5, 0.4326], ["C", 0.6667, 0.8333, 0.4326], ["C", 0.5, 1.0, 0.4326], ["C", 0.6667, 0.3333, 0.4326], ["C", 0.8333, 0.6667, 0.4326], ["C", 0.8333, 0.1667, 0.4326], ["Si", 1.0, 0.5, 0.39], ["Si", 0.1667, 0.8333, 0.39], ["Si", 0.0, 0.0, 0.39], ["Si", 0.1667, 0.3333, 0.39], ["Si", 0.3333, 0.6667, 0.39], ["Si", 0.3333, 0.1667, 0.39], ["Si", 0.5, 0.5, 0.39], ["Si", 0.6667, 0.8333, 0.39], ["Si", 0.5, 1.0, 0.39], ["Si", 0.6667, 0.3333, 0.39], ["Si", 0.8333, 0.6667, 0.39], ["Si", 0.8333, 0.1667, 0.39], ["C", 0.1667, 0.6667, 0.3758], ["C", 0.3333, 0.0, 0.3758], ["C", 0.1667, 0.1667, 0.3758], ["C", 0.3333, 0.5, 0.3758], ["C", 0.5, 0.8333, 0.3758], ["C", 0.5, 0.3333, 0.3758], ["C", 0.6667, 0.6667, 0.3758], ["C", 0.8333, 0.0, 0.3758], ["C", 0.6667, 0.1667, 0.3758], ["C", 0.8333, 0.5, 0.3758], ["C", 0.0, 0.8333, 0.3758], ["C", 0.0, 0.3333, 0.3758], ["H", 0.1667, 0.6667, 0.3517], ["H", 0.3333, 0.0, 0.3517], ["H", 0.1667, 0.1667, 0.3517], ["H", 0.3333, 0.5, 0.3517], ["H", 0.5, 0.8333, 0.3517], ["H", 0.5, 0.3333, 0.3517], ["H", 0.6667, 0.6667, 0.3517], ["H", 0.8333, 0.0, 0.3517], ["H", 0.6667, 0.1667, 0.3517], ["H", 0.8333, 0.5, 0.3517], ["H", 0.0, 0.8333, 0.3517], ["H", 0.0, 0.3333, 0.3517], ["Si", 0.0021, 0.509, 0.9962], ["Si", 0.1642, 0.8349, 0.002], ["Si", 0.0005, 0.0014, 0.9991], ["Si", 0.1705, 0.3342, 0.9995], ["Si", 0.3364, 0.6699, 0.0012], ["Si", 0.3394, 0.1693, 0.9969], ["Si", 0.5053, 0.5042, 0.9993], ["Si", 0.6689, 0.836, 0.0003], ["Si", 0.5064, 0.0006, 0.0011], ["Si", 0.6739, 0.3347, 0.9998], ["Si", 0.8322, 0.6692, 0.0003], ["Si", 0.8326, 0.1652, 0.0015], ["C", 0.1675, 0.668, 0.014], ["C", 0.3367, 0.0021, 0.0132], ["C", 0.1704, 0.1676, 0.013], ["C", 0.3363, 0.5008, 0.0135], ["C", 0.503, 0.8338, 0.0153], ["C", 0.5043, 0.3362, 0.0127], ["C", 0.6666, 0.6689, 0.0144], ["C", 0.835, 0.0008, 0.0146], ["C", 0.6691, 0.168, 0.0152], ["C", 0.8369, 0.5036, 0.0137], ["C", 0.9985, 0.8354, 0.0149], ["C", 0.0021, 0.3376, 0.0119], ["Si", 0.166, 0.6662, 0.0565], ["Si", 0.334, 0.0009, 0.0562], ["Si", 0.1676, 0.1667, 0.0559], ["Si", 0.334, 0.4997, 0.0564], ["Si", 0.5006, 0.8334, 0.0572], ["Si", 0.5005, 0.3338, 0.0559], ["Si", 0.6663, 0.6667, 0.0567], ["Si", 0.8337, 0.9999, 0.0568], ["Si", 0.667, 0.167, 0.0571], ["Si", 0.8345, 0.5007, 0.0562], ["Si", 0.9994, 0.8338, 0.0569], ["Si", 0.0005, 0.3348, 0.0557], ["C", 0.1667, 0.5, 0.0707], ["C", 0.3333, 0.8333, 0.0707], ["C", 0.1667, 1.0, 0.0707], ["C", 0.3333, 0.3333, 0.0707], ["C", 0.5, 0.6667, 0.0707], ["C", 0.5, 0.1667, 0.0707], ["C", 0.6667, 0.5, 0.0707], ["C", 0.8333, 0.8333, 0.0707], ["C", 0.6667, 1.0, 0.0707], ["C", 0.8333, 0.3333, 0.0707], ["C", 0.0, 0.6667, 0.0707], ["C", 0.0, 0.1667, 0.0707], ["Si", 0.1667, 0.5, 0.1133], ["Si", 0.3333, 0.8333, 0.1133], ["Si", 0.1667, 1.0, 0.1133], ["Si", 0.3333, 0.3333, 0.1133], ["Si", 0.5, 0.6667, 0.1133], ["Si", 0.5, 0.1667, 0.1133], ["Si", 0.6667, 0.5, 0.1133], ["Si", 0.8333, 0.8333, 0.1133], ["Si", 0.6667, 1.0, 0.1133], ["Si", 0.8333, 0.3333, 0.1133], ["Si", 0.0, 0.6667, 0.1133], ["Si", 0.0, 0.1667, 0.1133], ["C", 0.1667, 0.6667, 0.1275], ["C", 0.3333, 0.0, 0.1275], ["C", 0.1667, 0.1667, 0.1275], ["C", 0.3333, 0.5, 0.1275], ["C", 0.5, 0.8333, 0.1275], ["C", 0.5, 0.3333, 0.1275], ["C", 0.6667, 0.6667, 0.1275], ["C", 0.8333, 0.0, 0.1275], ["C", 0.6667, 0.1667, 0.1275], ["C", 0.8333, 0.5, 0.1275], ["C", 0.0, 0.8333, 0.1275], ["C", 0.0, 0.3333, 0.1275], ["Si", 0.1667, 0.6667, 0.17], ["Si", 0.3333, 0.0, 0.17], ["Si", 0.1667, 0.1667, 0.17], ["Si", 0.3333, 0.5, 0.17], ["Si", 0.5, 0.8333, 0.17], ["Si", 0.5, 0.3333, 0.17], ["Si", 0.6667, 0.6667, 0.17], ["Si", 0.8333, 0.0, 0.17], ["Si", 0.6667, 0.1667, 0.17], ["Si", 0.8333, 0.5, 0.17], ["Si", 0.0, 0.8333, 0.17], ["Si", 0.0, 0.3333, 0.17], ["C", 1.0, 0.5, 0.184], ["C", 0.1667, 0.8333, 0.184], ["C", 0.0, 0.0, 0.184], ["C", 0.1667, 0.3333, 0.184], ["C", 0.3333, 0.6667, 0.184], ["C", 0.3333, 0.1667, 0.184], ["C", 0.5, 0.5, 0.184], ["C", 0.6667, 0.8333, 0.184], ["C", 0.5, 1.0, 0.184], ["C", 0.6667, 0.3333, 0.184], ["C", 0.8333, 0.6667, 0.184], ["C", 0.8333, 0.1667, 0.184], ["Si", 1.0, 0.5, 0.2266], ["Si", 0.1667, 0.8333, 0.2266], ["Si", 0.0, 0.0, 0.2266], ["Si", 0.1667, 0.3333, 0.2266], ["Si", 0.3333, 0.6667, 0.2266], ["Si", 0.3333, 0.1667, 0.2266], ["Si", 0.5, 0.5, 0.2266], ["Si", 0.6667, 0.8333, 0.2266], ["Si", 0.5, 1.0, 0.2266], ["Si", 0.6667, 0.3333, 0.2266], ["Si", 0.8333, 0.6667, 0.2266], ["Si", 0.8333, 0.1667, 0.2266], ["C", 0.1667, 0.6667, 0.2408], ["C", 0.3333, 0.0, 0.2408], ["C", 0.1667, 0.1667, 0.2408], ["C", 0.3333, 0.5, 0.2408], ["C", 0.5, 0.8333, 0.2408], ["C", 0.5, 0.3333, 0.2408], ["C", 0.6667, 0.6667, 0.2408], ["C", 0.8333, 0.0, 0.2408], ["C", 0.6667, 0.1667, 0.2408], ["C", 0.8333, 0.5, 0.2408], ["C", 0.0, 0.8333, 0.2408], ["C", 0.0, 0.3333, 0.2408], ["H", 0.1667, 0.6667, 0.2649], ["H", 0.3333, 0.0, 0.2649], ["H", 0.1667, 0.1667, 0.2649], ["H", 0.3333, 0.5, 0.2649], ["H", 0.5, 0.8333, 0.2649], ["H", 0.5, 0.3333, 0.2649], ["H", 0.6667, 0.6667, 0.2649], ["H", 0.8333, 0.0, 0.2649], ["H", 0.6667, 0.1667, 0.2649], ["H", 0.8333, 0.5, 0.2649], ["H", 0.0, 0.8333, 0.2649], ["H", 0.0, 0.3333, 0.2649], ["O", 0.7706, 0.0166, 0.7852], ["O", 0.1911, 0.3235, 0.9016], ["O", 0.2665, 0.5581, 0.7228], ["Y", 0.7019, 0.1726, 0.6855], ["O", 0.4209, 0.1571, 0.7959], ["O", 0.1791, 0.2253, 0.7675], ["N", 0.3154, 0.6736, 0.6589], ["O", 0.1476, 0.8314, 0.9652], ["N", 0.6129, 0.7335, 0.7157], ["O", 0.1493, 0.8687, 0.9099], ["Y", 0.4146, 0.0538, 0.7493], ["Hf", 0.9035, 0.5978, 0.6876], ["O", 0.2903, 0.5365, 0.7787], ["N", 0.2821, 0.0325, 0.7087], ["Y", 0.6089, 0.0761, 0.802], ["O", 0.8234, 0.1537, 0.9643], ["Hf", 0.024, 0.7501, 0.7941], ["Hf", 0.3219, 0.8824, 0.6816], ["O", 0.3546, 0.1843, 0.6513], ["N", 0.9799, 0.9269, 0.7767], ["O", 0.4476, 0.8898, 0.7202], ["O", 0.6633, 0.2417, 0.7591], ["Hf", 0.6844, 0.6327, 0.8628], ["O", 0.6514, 0.8406, 0.9072], ["Y", 0.1789, 0.1503, 0.6794], ["Y", 0.6045, 0.3804, 0.7976], ["N", 0.063, 0.5842, 0.7821], ["O", 0.537, 0.028, 0.8475], ["N", 0.8552, 0.1627, 0.9009], ["Y", 0.3288, 0.8487, 0.9368], ["N", 0.003, 0.5252, 0.9565], ["O", 0.3134, 0.6847, 0.9053], ["Hf", 0.3768, 0.3492, 0.8698], ["N", 0.5112, 0.0139, 0.9065], ["O", 0.2198, 0.3139, 0.8369], ["Y", 0.1292, 0.4647, 0.816], ["O", 0.8859, 0.7585, 0.7133], ["N", 0.3508, 0.1744, 0.9581], ["Hf", 0.956, 0.1043, 0.7569], ["O", 0.3223, 0.637, 0.8386], ["Hf", 0.9805, 0.6892, 0.9361], ["O", 0.5088, 0.4635, 0.7607], ["Y", 0.8258, 0.9351, 0.6859], ["O", 0.6724, 0.8416, 0.963], ["Y", 0.9866, 0.323, 0.938], ["Y", 0.5431, 0.3347, 0.9335], ["Hf", 0.3116, 0.4116, 0.7465], ["N", 0.9727, 0.0251, 0.8419], ["O", 0.9977, 0.9885, 0.6528], ["Y", 0.5175, 0.3576, 0.6808], ["O", 0.8084, 0.5616, 0.7712], ["N", 0.5479, 0.2882, 0.8799], ["Hf", 0.8227, 0.8853, 0.8126], ["O", 0.516, 0.5178, 0.9607], ["O", 0.7057, 0.4866, 0.7103], ["Y", 0.3358, 0.5244, 0.93], ["O", 0.3283, 0.3469, 0.7058], ["O", 0.1625, 0.8414, 0.6524], ["N", 0.8451, 0.1468, 0.6589], ["N", 0.5018, 0.0105, 0.6581], ["Hf", 0.8793, 0.4087, 0.7566], ["Hf", 0.4134, 0.0763, 0.8757], ["Hf", 0.0899, 0.8964, 0.73], ["O", 0.1079, 0.7174, 0.7096], ["Y", 0.0359, 0.8709, 0.8676], ["O", 0.6688, 0.7463, 0.7752], ["O", 0.8363, 0.6681, 0.6533], ["O", 0.0228, 0.0532, 0.7175], ["O", 0.1744, 0.3381, 0.9619], ["Hf", 0.7039, 0.6328, 0.7407], ["O", 0.9712, 0.2953, 0.7697], ["Hf", 0.6814, 0.014, 0.9305], ["O", 0.168, 0.3311, 0.654], ["Hf", 0.6873, 0.6975, 0.9315], ["N", 0.6472, 0.7797, 0.8428], ["O", 0.8593, 0.7128, 0.8297], ["Hf", 0.4888, 0.6658, 0.6771], ["N", 0.5048, 0.5162, 0.6545], ["Y", 0.745, 0.2501, 0.8669], ["O", 0.5234, 0.9927, 0.9648], ["O", 0.6519, 0.8216, 0.6528], ["Hf", 0.2544, 0.7018, 0.7561], ["Hf", 0.6102, 0.875, 0.7469], ["O", 0.6866, 0.329, 0.9636], ["O", 0.9158, 0.4196, 0.7122], ["Y", 0.1237, 0.4685, 0.6831], ["Y", 0.1928, 0.1034, 0.8095], ["O", 0.6836, 0.3374, 0.6548], ["O", 0.9901, 0.5187, 0.6541], ["N", 0.5183, 0.5323, 0.899], ["O", 0.7756, 0.0518, 0.7252], ["O", 0.1538, 0.8802, 0.8273], ["N", 0.1978, 0.8678, 0.7642], ["N", 0.2413, 0.1213, 0.8766], ["N", 0.4544, 0.85, 0.7778], ["Y", 0.4774, 0.8019, 0.8716], ["Y", 0.1652, 0.0929, 0.9302], ["O", 0.7291, 0.3008, 0.8202], ["O", 0.3426, 0.677, 0.9646], ["O", 0.998, 0.0043, 0.9626], ["O", 0.5271, 0.4736, 0.834], ["Y", 0.4791, 0.6442, 0.8072], ["Hf", 0.0318, 0.2031, 0.8687], ["N", 0.8389, 0.6986, 0.8993], ["O", 0.9723, 0.334, 0.8506], ["N", 0.8244, 0.6772, 0.962]]}, "structure_after_r2scan": {"lattice_angstrom": [[9.228, 5.328, 0.0], [-9.228, 5.328, 0.0], [0.0, 0.0, 44.443]], "sites_fractional": [["Si", 0.9969, 0.5034, 0.6156], ["Si", 0.1646, 0.8366, 0.6151], ["Si", 0.9936, 0.9943, 0.6154], ["Si", 0.1674, 0.3304, 0.6168], ["Si", 0.324, 0.6652, 0.6181], ["Si", 0.3348, 0.1652, 0.6144], ["Si", 0.498, 0.5014, 0.6164], ["Si", 0.6597, 0.8316, 0.6161], ["Si", 0.5006, 0.0026, 0.6189], ["Si", 0.6719, 0.3344, 0.6175], ["Si", 0.8314, 0.6675, 0.6167], ["Si", 0.8396, 0.1688, 0.62], ["C", 0.1631, 0.668, 0.6021], ["C", 0.3347, 0.0001, 0.6016], ["C", 0.164, 0.163, 0.6024], ["C", 0.3306, 0.5003, 0.6028], ["C", 0.4945, 0.8323, 0.6034], ["C", 0.5031, 0.3351, 0.603], ["C", 0.6658, 0.668, 0.6026], ["C", 0.8291, 0.9988, 0.6032], ["C", 0.6698, 0.1675, 0.6042], ["C", 0.8311, 0.5016, 0.6023], ["C", 0.9964, 0.8313, 0.6017], ["C", 0.0019, 0.3362, 0.6035], ["Si", 0.1665, 0.6667, 0.5599], ["Si", 0.3342, 0.9998, 0.5598], ["Si", 0.1659, 0.1658, 0.5599], ["Si", 0.3326, 0.5004, 0.5603], ["Si", 0.4986, 0.8331, 0.5606], ["Si", 0.5013, 0.3338, 0.5601], ["Si", 0.6667, 0.667, 0.56], ["Si", 0.8319, 0.9999, 0.5604], ["Si", 0.6673, 0.1666, 0.561], ["Si", 0.8326, 0.5001, 0.5599], ["Si", 0.999, 0.8326, 0.5596], ["Si", 0.0002, 0.3338, 0.5606], ["C", 0.1667, 0.5, 0.5459], ["C", 0.3333, 0.8333, 0.5459], ["C", 0.1667, 1.0, 0.5459], ["C", 0.3333, 0.3333, 0.5459], ["C", 0.5, 0.6667, 0.5459], ["C", 0.5, 0.1667, 0.5459], ["C", 0.6667, 0.5, 0.5459], ["C", 0.8333, 0.8333, 0.5459], ["C", 0.6667, 1.0, 0.5459], ["C", 0.8333, 0.3333, 0.5459], ["C", 0.0, 0.6667, 0.5459], ["C", 0.0, 0.1667, 0.5459], ["Si", 0.1667, 0.5, 0.5033], ["Si", 0.3333, 0.8333, 0.5033], ["Si", 0.1667, 1.0, 0.5033], ["Si", 0.3333, 0.3333, 0.5033], ["Si", 0.5, 0.6667, 0.5033], ["Si", 0.5, 0.1667, 0.5033], ["Si", 0.6667, 0.5, 0.5033], ["Si", 0.8333, 0.8333, 0.5033], ["Si", 0.6667, 1.0, 0.5033], ["Si", 0.8333, 0.3333, 0.5033], ["Si", 0.0, 0.6667, 0.5033], ["Si", 0.0, 0.1667, 0.5033], ["C", 0.1667, 0.6667, 0.4891], ["C", 0.3333, 0.0, 0.4891], ["C", 0.1667, 0.1667, 0.4891], ["C", 0.3333, 0.5, 0.4891], ["C", 0.5, 0.8333, 0.4891], ["C", 0.5, 0.3333, 0.4891], ["C", 0.6667, 0.6667, 0.4891], ["C", 0.8333, 0.0, 0.4891], ["C", 0.6667, 0.1667, 0.4891], ["C", 0.8333, 0.5, 0.4891], ["C", 0.0, 0.8333, 0.4891], ["C", 0.0, 0.3333, 0.4891], ["Si", 0.1667, 0.6667, 0.4466], ["Si", 0.3333, 0.0, 0.4466], ["Si", 0.1667, 0.1667, 0.4466], ["Si", 0.3333, 0.5, 0.4466], ["Si", 0.5, 0.8333, 0.4466], ["Si", 0.5, 0.3333, 0.4466], ["Si", 0.6667, 0.6667, 0.4466], ["Si", 0.8333, 0.0, 0.4466], ["Si", 0.6667, 0.1667, 0.4466], ["Si", 0.8333, 0.5, 0.4466], ["Si", 0.0, 0.8333, 0.4466], ["Si", 0.0, 0.3333, 0.4466], ["C", 1.0, 0.5, 0.4326], ["C", 0.1667, 0.8333, 0.4326], ["C", 0.0, 0.0, 0.4326], ["C", 0.1667, 0.3333, 0.4326], ["C", 0.3333, 0.6667, 0.4326], ["C", 0.3333, 0.1667, 0.4326], ["C", 0.5, 0.5, 0.4326], ["C", 0.6667, 0.8333, 0.4326], ["C", 0.5, 1.0, 0.4326], ["C", 0.6667, 0.3333, 0.4326], ["C", 0.8333, 0.6667, 0.4326], ["C", 0.8333, 0.1667, 0.4326], ["Si", 1.0, 0.5, 0.39], ["Si", 0.1667, 0.8333, 0.39], ["Si", 0.0, 0.0, 0.39], ["Si", 0.1667, 0.3333, 0.39], ["Si", 0.3333, 0.6667, 0.39], ["Si", 0.3333, 0.1667, 0.39], ["Si", 0.5, 0.5, 0.39], ["Si", 0.6667, 0.8333, 0.39], ["Si", 0.5, 1.0, 0.39], ["Si", 0.6667, 0.3333, 0.39], ["Si", 0.8333, 0.6667, 0.39], ["Si", 0.8333, 0.1667, 0.39], ["C", 0.1667, 0.6667, 0.3758], ["C", 0.3333, 0.0, 0.3758], ["C", 0.1667, 0.1667, 0.3758], ["C", 0.3333, 0.5, 0.3758], ["C", 0.5, 0.8333, 0.3758], ["C", 0.5, 0.3333, 0.3758], ["C", 0.6667, 0.6667, 0.3758], ["C", 0.8333, 0.0, 0.3758], ["C", 0.6667, 0.1667, 0.3758], ["C", 0.8333, 0.5, 0.3758], ["C", 0.0, 0.8333, 0.3758], ["C", 0.0, 0.3333, 0.3758], ["H", 0.1667, 0.6667, 0.3517], ["H", 0.3333, 0.0, 0.3517], ["H", 0.1667, 0.1667, 0.3517], ["H", 0.3333, 0.5, 0.3517], ["H", 0.5, 0.8333, 0.3517], ["H", 0.5, 0.3333, 0.3517], ["H", 0.6667, 0.6667, 0.3517], ["H", 0.8333, 0.0, 0.3517], ["H", 0.6667, 0.1667, 0.3517], ["H", 0.8333, 0.5, 0.3517], ["H", 0.0, 0.8333, 0.3517], ["H", 0.0, 0.3333, 0.3517], ["Si", 0.0009, 0.5035, 0.9965], ["Si", 0.1632, 0.8343, 0.0011], ["Si", 0.9989, 0.0015, 0.9996], ["Si", 0.168, 0.3318, 0.0002], ["Si", 0.337, 0.6652, 0.0013], ["Si", 0.3371, 0.1675, 0.9972], ["Si", 0.5047, 0.501, 0.9999], ["Si", 0.6681, 0.8327, 0.0008], ["Si", 0.5033, 0.997, 0.0006], ["Si", 0.6725, 0.3332, 0.9997], ["Si", 0.8332, 0.668, 0.0006], ["Si", 0.8288, 0.1613, 0.0014], ["C", 0.1678, 0.6671, 0.0131], ["C", 0.3349, 0.9998, 0.0129], ["C", 0.1692, 0.1663, 0.0134], ["C", 0.3355, 0.4976, 0.0141], ["C", 0.5019, 0.8315, 0.0152], ["C", 0.5033, 0.3337, 0.0129], ["C", 0.6667, 0.6664, 0.0146], ["C", 0.8332, 0.9988, 0.0148], ["C", 0.6662, 0.1655, 0.0149], ["C", 0.8365, 0.5015, 0.0136], ["C", 0.999, 0.8351, 0.0147], ["C", 0.9992, 0.3335, 0.0123], ["Si", 0.1661, 0.6663, 0.0562], ["Si", 0.3336, 0.0003, 0.0561], ["Si", 0.1674, 0.1664, 0.0561], ["Si", 0.3341, 0.4992, 0.0567], ["Si", 0.5005, 0.833, 0.0571], ["Si", 0.5003, 0.3332, 0.056], ["Si", 0.6664, 0.6664, 0.0569], ["Si", 0.8333, 0.9995, 0.057], ["Si", 0.6663, 0.1664, 0.0569], ["Si", 0.8343, 0.5002, 0.0562], ["Si", 0.9997, 0.8338, 0.0568], ["Si", 0.9995, 0.3338, 0.056], ["C", 0.1667, 0.5, 0.0707], ["C", 0.3333, 0.8333, 0.0707], ["C", 0.1667, 1.0, 0.0707], ["C", 0.3333, 0.3333, 0.0707], ["C", 0.5, 0.6667, 0.0707], ["C", 0.5, 0.1667, 0.0707], ["C", 0.6667, 0.5, 0.0707], ["C", 0.8333, 0.8333, 0.0707], ["C", 0.6667, 1.0, 0.0707], ["C", 0.8333, 0.3333, 0.0707], ["C", 0.0, 0.6667, 0.0707], ["C", 0.0, 0.1667, 0.0707], ["Si", 0.1667, 0.5, 0.1133], ["Si", 0.3333, 0.8333, 0.1133], ["Si", 0.1667, 1.0, 0.1133], ["Si", 0.3333, 0.3333, 0.1133], ["Si", 0.5, 0.6667, 0.1133], ["Si", 0.5, 0.1667, 0.1133], ["Si", 0.6667, 0.5, 0.1133], ["Si", 0.8333, 0.8333, 0.1133], ["Si", 0.6667, 1.0, 0.1133], ["Si", 0.8333, 0.3333, 0.1133], ["Si", 0.0, 0.6667, 0.1133], ["Si", 0.0, 0.1667, 0.1133], ["C", 0.1667, 0.6667, 0.1275], ["C", 0.3333, 0.0, 0.1275], ["C", 0.1667, 0.1667, 0.1275], ["C", 0.3333, 0.5, 0.1275], ["C", 0.5, 0.8333, 0.1275], ["C", 0.5, 0.3333, 0.1275], ["C", 0.6667, 0.6667, 0.1275], ["C", 0.8333, 0.0, 0.1275], ["C", 0.6667, 0.1667, 0.1275], ["C", 0.8333, 0.5, 0.1275], ["C", 0.0, 0.8333, 0.1275], ["C", 0.0, 0.3333, 0.1275], ["Si", 0.1667, 0.6667, 0.17], ["Si", 0.3333, 0.0, 0.17], ["Si", 0.1667, 0.1667, 0.17], ["Si", 0.3333, 0.5, 0.17], ["Si", 0.5, 0.8333, 0.17], ["Si", 0.5, 0.3333, 0.17], ["Si", 0.6667, 0.6667, 0.17], ["Si", 0.8333, 0.0, 0.17], ["Si", 0.6667, 0.1667, 0.17], ["Si", 0.8333, 0.5, 0.17], ["Si", 0.0, 0.8333, 0.17], ["Si", 0.0, 0.3333, 0.17], ["C", 1.0, 0.5, 0.184], ["C", 0.1667, 0.8333, 0.184], ["C", 0.0, 0.0, 0.184], ["C", 0.1667, 0.3333, 0.184], ["C", 0.3333, 0.6667, 0.184], ["C", 0.3333, 0.1667, 0.184], ["C", 0.5, 0.5, 0.184], ["C", 0.6667, 0.8333, 0.184], ["C", 0.5, 1.0, 0.184], ["C", 0.6667, 0.3333, 0.184], ["C", 0.8333, 0.6667, 0.184], ["C", 0.8333, 0.1667, 0.184], ["Si", 1.0, 0.5, 0.2266], ["Si", 0.1667, 0.8333, 0.2266], ["Si", 0.0, 0.0, 0.2266], ["Si", 0.1667, 0.3333, 0.2266], ["Si", 0.3333, 0.6667, 0.2266], ["Si", 0.3333, 0.1667, 0.2266], ["Si", 0.5, 0.5, 0.2266], ["Si", 0.6667, 0.8333, 0.2266], ["Si", 0.5, 1.0, 0.2266], ["Si", 0.6667, 0.3333, 0.2266], ["Si", 0.8333, 0.6667, 0.2266], ["Si", 0.8333, 0.1667, 0.2266], ["C", 0.1667, 0.6667, 0.2408], ["C", 0.3333, 0.0, 0.2408], ["C", 0.1667, 0.1667, 0.2408], ["C", 0.3333, 0.5, 0.2408], ["C", 0.5, 0.8333, 0.2408], ["C", 0.5, 0.3333, 0.2408], ["C", 0.6667, 0.6667, 0.2408], ["C", 0.8333, 0.0, 0.2408], ["C", 0.6667, 0.1667, 0.2408], ["C", 0.8333, 0.5, 0.2408], ["C", 0.0, 0.8333, 0.2408], ["C", 0.0, 0.3333, 0.2408], ["H", 0.1667, 0.6667, 0.2649], ["H", 0.3333, 0.0, 0.2649], ["H", 0.1667, 0.1667, 0.2649], ["H", 0.3333, 0.5, 0.2649], ["H", 0.5, 0.8333, 0.2649], ["H", 0.5, 0.3333, 0.2649], ["H", 0.6667, 0.6667, 0.2649], ["H", 0.8333, 0.0, 0.2649], ["H", 0.6667, 0.1667, 0.2649], ["H", 0.8333, 0.5, 0.2649], ["H", 0.0, 0.8333, 0.2649], ["H", 0.0, 0.3333, 0.2649], ["O", 0.7603, 0.9824, 0.7853], ["O", 0.1813, 0.299, 0.9011], ["O", 0.2391, 0.5142, 0.7227], ["Y", 0.7018, 0.1452, 0.6863], ["O", 0.4032, 0.1133, 0.7955], ["O", 0.1612, 0.1796, 0.768], ["N", 0.304, 0.6625, 0.6578], ["O", 0.1462, 0.8336, 0.9635], ["N", 0.5892, 0.6825, 0.7163], ["O", 0.1496, 0.8343, 0.9074], ["Y", 0.3996, 0.0105, 0.7491], ["Hf", 0.8696, 0.5507, 0.6859], ["O", 0.2705, 0.4962, 0.7797], ["N", 0.2686, 0.9945, 0.7095], ["Y", 0.5897, 0.0321, 0.802], ["O", 0.8142, 0.145, 0.9643], ["Hf", 0.0053, 0.7094, 0.7944], ["Hf", 0.3178, 0.8604, 0.6793], ["O", 0.3427, 0.1678, 0.651], ["N", 0.9652, 0.8849, 0.7784], ["O", 0.4384, 0.85, 0.7175], ["O", 0.6489, 0.198, 0.7597], ["Hf", 0.6704, 0.5949, 0.8634], ["O", 0.6428, 0.8138, 0.9077], ["Y", 0.1657, 0.1189, 0.6799], ["Y", 0.5868, 0.3352, 0.7983], ["N", 0.042, 0.5393, 0.7826], ["O", 0.5136, 0.9868, 0.8473], ["N", 0.8449, 0.1337, 0.9017], ["Y", 0.3203, 0.8147, 0.9368], ["N", 0.0051, 0.5144, 0.9565], ["O", 0.3027, 0.65, 0.9052], ["Hf", 0.3583, 0.313, 0.8704], ["N", 0.4996, 0.9756, 0.9059], ["O", 0.2062, 0.2795, 0.8368], ["Y", 0.1183, 0.434, 0.8186], ["O", 0.8593, 0.709, 0.7151], ["N", 0.3441, 0.1703, 0.9582], ["Hf", 0.9407, 0.0578, 0.7556], ["O", 0.3123, 0.6028, 0.8389], ["Hf", 0.974, 0.6679, 0.9359], ["O", 0.4819, 0.4239, 0.7639], ["Y", 0.8157, 0.8611, 0.6862], ["O", 0.6721, 0.8316, 0.9634], ["Y", 0.9815, 0.3038, 0.9375], ["Y", 0.5354, 0.3169, 0.9326], ["Hf", 0.2854, 0.3683, 0.7473], ["N", 0.9573, 0.9894, 0.8424], ["O", 0.9819, 0.978, 0.6523], ["Y", 0.5017, 0.339, 0.6792], ["O", 0.7866, 0.517, 0.7723], ["N", 0.5282, 0.2464, 0.8802], ["Hf", 0.8076, 0.8491, 0.8129], ["O", 0.5177, 0.5099, 0.9613], ["O", 0.6766, 0.4383, 0.7119], ["Y", 0.3298, 0.497, 0.9308], ["O", 0.3147, 0.3071, 0.7076], ["O", 0.1654, 0.8475, 0.6516], ["N", 0.8632, 0.1773, 0.6581], ["N", 0.4986, 0.0036, 0.6577], ["Hf", 0.8615, 0.367, 0.756], ["Hf", 0.392, 0.0351, 0.8767], ["Hf", 0.0774, 0.8463, 0.7281], ["O", 0.0798, 0.6751, 0.7059], ["Y", 0.0212, 0.8362, 0.8671], ["O", 0.6541, 0.7097, 0.7754], ["O", 0.8316, 0.6682, 0.6546], ["O", 0.0075, 0.0028, 0.7169], ["O", 0.1686, 0.3358, 0.9631], ["Hf", 0.6775, 0.5827, 0.7423], ["O", 0.9611, 0.2549, 0.7618], ["Hf", 0.6728, 0.9895, 0.9317], ["O", 0.1721, 0.3184, 0.6539], ["Hf", 0.6813, 0.6776, 0.9326], ["N", 0.6321, 0.7399, 0.8428], ["O", 0.8451, 0.6743, 0.8307], ["Hf", 0.4714, 0.6503, 0.6776], ["N", 0.4983, 0.5101, 0.6548], ["Y", 0.7222, 0.2029, 0.8673], ["O", 0.5139, 0.9822, 0.9642], ["O", 0.6407, 0.8153, 0.6543], ["Hf", 0.2352, 0.6548, 0.7568], ["Hf", 0.5938, 0.8333, 0.7455], ["O", 0.6846, 0.3297, 0.9632], ["O", 0.8897, 0.3803, 0.7111], ["Y", 0.0951, 0.4328, 0.6814], ["Y", 0.1764, 0.0641, 0.8097], ["O", 0.6901, 0.3462, 0.6556], ["O", 0.986, 0.5129, 0.6529], ["N", 0.5079, 0.499, 0.8991], ["O", 0.7626, 0.9987, 0.7232], ["O", 0.1383, 0.84, 0.8272], ["N", 0.1793, 0.8189, 0.7631], ["N", 0.2207, 0.0855, 0.8767], ["N", 0.4376, 0.8084, 0.7767], ["Y", 0.4681, 0.7687, 0.8718], ["Y", 0.1569, 0.0428, 0.9323], ["O", 0.7112, 0.2553, 0.8205], ["O", 0.3469, 0.6612, 0.9647], ["O", 0.9952, 0.0081, 0.963], ["O", 0.5146, 0.4348, 0.8349], ["Y", 0.4652, 0.5996, 0.8069], ["Hf", 0.0179, 0.1674, 0.8697], ["N", 0.8285, 0.6657, 0.8998], ["O", 0.9543, 0.2933, 0.8508], ["N", 0.8303, 0.6756, 0.9622]]}, "definitions": "The barrier for holes is the channel's valence edge less the insulator's, and that for electrons is the insulator's conduction edge less the channel's. By our own rule, the glass's valence edge passes over one filled level for every 20 anions, which in oxides usually puts it 0.2 to 0.7 eV under the highest, and with nitrogen can put it further. Its conduction edge passes over up to as many empty levels that are spread over fewer than ten atoms.", "run_times": ["r²SCAN and HSE06 on the channel's crystal (8 atoms): 8 s on 16 vCPUs (Intel Xeon).", "melt, quench and vibrations of the glass with PET-MAD, 6 runs (101 atoms): 1,711 to 2,421 s each on 4 vCPUs (AMD EPYC).", "r²SCAN relaxation of the glass in the DFT code, 6 runs (101 atoms): 161 to 929 s each on 16 vCPUs (AMD EPYC, Intel Xeon).", "levels of the glass in the DFT code, once with HSE06 and twice with dielectric-dependent PBE0, 6 runs (101 atoms): 604 to 1,437 s each on 16 vCPUs (AMD EPYC, Intel Xeon).", "melt and quench of the insulator on the channel with PET-MAD, 10 runs (274 atoms): 1,039 to 1,547 s each on 16 vCPUs (AMD EPYC).", "r²SCAN relaxation of the stack in the DFT code, 10 runs (370 atoms): 258 to 1,204 s each on 16 vCPUs (Intel Xeon)."]}